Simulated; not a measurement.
{"formula": "AgInSe2", "space_group": "I-42d", "property": "point defect", "of": {"defect": "interstitial Ag"}, "method": {"name": "r²SCAN+rVV10 supercell at one k-point, searched from several starting structures in PBEsol, corrected for its size, and set against HSE06's band edges", "program": "VASP 6.6.1, with our DFT code for the band edges and the permittivity, and pydefect 0.10.1 for the correction", "known_error": "This sort of defect wasn't checked systematically, but donors' levels deeper than 0.1 eV were 0.4 eV from measured ones on average, and anion vacancies' 0.6 eV; formation energies were 0.5 eV off for Schottky and Frenkel pairs, nearly all in halides, and a like calculation of neutral oxygen vacancies was 0.8 eV off."}, "notes": ["Charges from +3 to −1 were calculated, in a supercell of 48 atoms whose images lie 11.3 Å apart. There, at one mean-value k-point, away from Γ, VASP relaxed eight defect structures with PBEsol, and then, with r²SCAN+rVV10, the best at each charge that the defect held. A relaxation stops, often at its first step in the second functional, once it is predicted to gain under 4 meV more in the first or 8 meV in the second, and that gain is counted. One that runs out of steps may have up to 50 meV left. The size correction (after Kumagai and Oba) uses a static permittivity of 10.5 to 11.1 by axis, from our DFT code's perturbation theory with r²SCAN. That functional gives this crystal a direct gap of only 0.41 eV, so the permittivity is a rough one, from a coarse k-mesh that avoids the points of high symmetry.", "Where Ag has a partly filled d or f shell, its levels are less sure, since r²SCAN misplaces such a shell.", "Only its likeliest places were calculated, so a lower one may have been missed. Only the nearest neighbours are listed, so longer bonds may be left out.", "The remaining notes are on the crystal's structure and ground state.", "r²SCAN+rVV10 puts Cu's and Ag's filled d levels too high, so such a compound's gap is typically 0.6 to 1.1 eV too narrow, and can close."], "structure": {"cell": {"a": 6.117, "c": 11.803}, "sites": [["Ag", "4a", 0, 0, 0], ["In", "4b", 0, 0, 0.5], ["Se", "8d", 0.2555, 0.25, 0.125]], "relaxed_in": "r²SCAN+rVV10", "starting_structure": "a measured one from the Crystallography Open Database"}, "values": {"host_band_gap_eV": 0.93, "stable_charges": [1, 0], "transition_levels": [{"charges": "+1/0", "above_valence_band_eV": 0.92, "below_conduction_band_eV": 0.01, "kind": "shallow donor"}], "formation_energy_with_fermi_level_at_valence_band_top_eV": {"+1": 0.16, "0": 1.08}, "formation_energy_with_fermi_level_in_mid_gap_eV": 0.63, "growth_for_these_energies": {"favours_the_defect": "most", "chemical_potentials_from_elements_at_0_K_eV": {"Ag": 0.0}, "in_equilibrium_with": ["elemental Ag"]}, "opposite_growth": {"chemical_potentials_from_elements_at_0_K_eV": {"Ag": -0.29}, "in_equilibrium_with": ["elemental Se", "solid AgIn₃Se₅ (structure by analogy)"], "adds_to_formation_energy_eV": 0.29}}, "ground_state": {"method": "r²SCAN+rVV10", "program": "our DFT code", "energy_above_hull_meV_per_atom": 0, "magnetic_order": "none"}, "notes_on_the_results": {"notes": ["Aligned by the mean electrostatic potential, HSE06's valence-band top lies 0.35 eV below r²SCAN+rVV10's, and its conduction-band bottom 0.24 eV above r²SCAN+rVV10's, whose gap is 0.35 eV with the supercell's settings. Unless it is said below, a deep level stays put while those edges move, so its depth changes by that edge's shift.", "The level (+1/0) is shallow: no deeper state of its electron was found by a search that began in PBEsol, and a hydrogen-like model with a calculated band mass of 0.09 free-electron masses binds it by roughly 0.011 eV.", "At a charge of +1, it has 4 Se at 2.72 to 2.76 Å, 3 Ag at 2.90 Å and 3 In at 3.11 to 3.24 Å."]}, "run_times": {"this_property": ["Our DFT code, r²SCAN single point, 2 runs (8 atoms): 8 s (75 k-points) and 14 s (200 k-points) on 4 vCPUs.", "Our DFT code, r²SCAN single point with band energies, 3 runs (8 atoms, 5×5×5 k-mesh): from 10 s (bands at 3 k-points) to 20 s (bands at 70 k-points) on 4 vCPUs (AMD EPYC), summing to 40 s.", "Our DFT code, HSE06 single point, 2 runs (8 atoms, 75 k-points): 35 to 37 s each on 16 vCPUs (AMD EPYC).", "Our DFT code, r²SCAN DFPT permittivity and Born charges with their ground state (8 atoms, 75 k-points): 2.3 min on 16 vCPUs (AMD EPYC).", "Our DFT code, r²SCAN DFPT Γ-point phonons with their ground state (8 atoms, 75 k-points): 11 min on 16 vCPUs (AMD EPYC).", "pydefect, finite-size charge corrections, 8 runs: 2 to 3 s each on 4 vCPUs, summing to 19 s.", "Its runs, timed or not, include those on the perfect crystal, and any on an element, but not those behind its hull of competing phases."]}}